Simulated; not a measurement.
{"formula": "MnV3(PO4)6", "space_group": "P1", "property": "Bader charges", "method": {"name": "r²SCAN+U (U = 1.7 eV on Mn and 1 eV on V), with Bader's analysis of the density", "program": "our DFT code", "known_error": "In our tests on over 100 crystals, our DFT code's and VASP's mean charges of an element differed by 0.01 e in the median, and by about 0.3 e at most, in perchlorates, where our DFT code's match a calculation with all the electrons."}, "notes": ["Sites are numbered by element in the order of the structure's list, and are given only where an element's atoms differ by 0.05 e or more.", "A Bader charge is not an oxidation state: in a salt it's usually smaller, and in an alloy it also counts how the atoms share the space.", "Our own script averages the atoms' charges, and gives any maximum of the density on a bond between two like atoms of a non-metal or metalloid to those atoms.", "The remaining notes are on the crystal's structure and ground state.", "In our tests on oxides, the gap in r²SCAN with a U missed measured ones by 0.5 eV on average, and was about as often too wide as too narrow.", "r²SCAN+U can choose the wrong magnetic order, or give one to a crystal that really has none.", "With a U, an order of the d orbitals can distort a crystal far more than it really does."], "caution": "The crystal's structure or ground state is in some doubt; see the notes after the results.", "values": {"mean_charges_e": {"Mn": 2.17, "V": 2.47, "P": 3.91, "O": -1.38}, "charges_of_unlike_sites_e": {"V1": 2.37, "V2": 2.51, "V3": 2.51, "O1": -1.38, "O2": -1.44, "O3": -1.39, "O4": -1.41, "O5": -1.43, "O6": -1.39, "O7": -1.4, "O8": -1.39, "O9": -1.31, "O10": -1.44, "O11": -1.35, "O12": -1.38, "O13": -1.43, "O14": -1.31, "O15": -1.33, "O16": -1.37, "O17": -1.41, "O18": -1.3, "O19": -1.31, "O20": -1.39, "O21": -1.38, "O22": -1.4, "O23": -1.39, "O24": -1.31}, "mean_basin_volumes_Å3": {"Mn": 6.5, "V": 6.3, "P": 2.8, "O": 15.2}}, "structure": {"cell": {"a": 8.223, "b": 8.242, "c": 8.581, "alpha": 61.38, "beta": 61.39, "gamma": 60.1}, "sites": [["Mn", "1a", 0, 0, 0], ["V", "1a", 0.2933, 0.2833, 0.1342], ["V", "1a", 0.5073, 0.5082, 0.482], ["V", "1a", 0.7858, 0.7793, 0.651], ["P", "1a", 0.1148, 0.389, 0.8166], ["P", "1a", 0.1772, 0.892, 0.3104], ["P", "1a", 0.3917, 0.6781, 0.8166], ["P", "1a", 0.6241, 0.1767, 0.3096], ["P", "1a", 0.6768, 0.1119, 0.819], ["P", "1a", 0.8941, 0.6196, 0.3125], ["O", "1a", 0.0198, 0.8281, 0.4922], ["O", "1a", 0.0969, 0.4652, 0.2751], ["O", "1a", 0.1302, 0.1875, 0.8401], ["O", "1a", 0.1351, 0.398, 0.9803], ["O", "1a", 0.162, 0.0922, 0.289], ["O", "1a", 0.1666, 0.8768, 0.1448], ["O", "1a", 0.1857, 0.8335, 0.8483], ["O", "1a", 0.2719, 0.4515, 0.6346], ["O", "1a", 0.3794, 0.737, 0.3317], ["O", "1a", 0.4165, 0.481, 0.9694], ["O", "1a", 0.4476, 0.6496, 0.6297], ["O", "1a", 0.4623, 0.1707, 0.2724], ["O", "1a", 0.4857, 0.1155, 0.9815], ["O", "1a", 0.5458, 0.7512, 0.7926], ["O", "1a", 0.5497, 0.3765, 0.3359], ["O", "1a", 0.6383, 0.2768, 0.6389], ["O", "1a", 0.6536, 0.0144, 0.4905], ["O", "1a", 0.7397, 0.549, 0.3336], ["O", "1a", 0.7529, 0.9132, 0.7864], ["O", "1a", 0.8166, 0.1682, 0.1458], ["O", "1a", 0.8349, 0.6448, 0.5003], ["O", "1a", 0.8358, 0.1286, 0.8475], ["O", "1a", 0.8673, 0.8184, 0.1561], ["O", "1a", 0.9107, 0.5457, 0.7993]], "relaxed_in": "r²SCAN+U (U = 1.7 eV on Mn and 1 eV on V)", "starting_structure": "a calculated one from the Materials Project"}, "ground_state": {"method": "r²SCAN+U", "program": "our DFT code", "energy_above_hull_meV_per_atom": 34, "magnetic_order": "ferromagnetic", "kind_of_order_is_decided_in_this_method": false}, "notes_on_the_results": {"notes": ["The basins leave out 3% of the cell, where the density is under 0.001 electrons per bohr³.", "The remaining notes are on the crystal's structure and ground state.", "The crystal's relaxation began in space group R3 with 34 atoms in the primitive cell, and didn't keep that symmetry.", "The magnetic order is undecided, since the lowest states are too close to rank with confidence."]}, "run_times": {"this_property": ["Our DFT code, r²SCAN+U single point with Bader charges (68 atoms, 60 k-points, spin-polarised): 15 min on 16 vCPUs (AMD EPYC)."]}}